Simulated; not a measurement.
{"formula": "Mn4Pd5Ag", "space_group": "Pmmm", "property": "orbital make-up of the electronic states", "method": {"name": "r²SCAN, with Löwdin's projections of the states", "program": "our DFT code", "known_error": "In our tests on 61 crystals, our DFT code and VASP agreed within 0.05 eV on a centre and 1 point on a share nine times in ten, but another choice of orbitals often changes a share by 10 to 60% of itself, and typically moves a centre by 0.1 eV, or by 0.3 for an early metal's d and 0.7 for a metal's p."}, "notes": ["Our DFT code projects the states on free atoms' orbitals, made orthogonal by Löwdin's method, and our own script averages over energy, so counts and shares are approximate.", "A shell's centre is the mean energy of the middle 80% of its filled states, over all its element's atoms, and its marks are the means around their 10% and 90% points. Its count includes its share of the bonds, so a formally empty shell has one too.", "Energies are from the Fermi level, and states are counted down to −12 eV. A shell may have gaps between its marks, so its centre is a mean and needn't be a level. Weight in a distant band can pull a mark far out, and the centre too.", "Densities of states are of both spins, and are converged to about 5%, except beside narrow peaks and in dips. Those at the Fermi level are averaged over about 0.1 eV, so beside a steep edge they take in its tail.", "The remaining notes are on the crystal's structure and ground state.", "r²SCAN can give a metal moments that are too large, or that the real one lacks, and can choose the wrong order.", "r²SCAN's large moments on Mn made several metals' volumes over 5% too large in our tests."], "caution": "Some of these results are doubtful; see the notes after them.", "structure": {"cell": {"a": 2.872, "b": 3.606, "c": 14.501}, "sites": [["Mn", "2q", 0, 0, 0.099], ["Mn", "2q", 0, 0, 0.2979], ["Pd", "1f", 0.5, 0.5, 0], ["Pd", "2t", 0.5, 0.5, 0.1959], ["Pd", "2t", 0.5, 0.5, 0.3903], ["Ag", "1c", 0, 0, 0.5]], "relaxed_in": "r²SCAN", "starting_structure": "a calculated one from the Alexandria database"}, "values": {"filled_shells": {"Mn 3d": {"electrons_per_atom": 5.4, "centre_eV": -3.41, "lower_mark_eV": -5.0, "upper_mark_eV": -1.6}, "Pd 4d": {"electrons_per_atom": 9.4, "centre_eV": -3.13, "lower_mark_eV": -5.0, "upper_mark_eV": -1.4}, "Ag 4d": {"electrons_per_atom": 9.8, "centre_eV": -4.45, "lower_mark_eV": -5.6, "upper_mark_eV": -2.3}}, "states_at_the_fermi_level_per_eV_per_atom": 0.16, "mean_states_per_eV_per_atom_in_ranges_from_the_fermi_level": {"−1.5 to 0 eV": 0.65, "−0.3 to 0 eV": 0.21, "0 to 0.3 eV": 0.14, "0 to 1.5 eV": 0.49}, "shares_at_the_fermi_level_percent": {"Mn 3d": 24, "Pd 4d": 16, "Ag 4d": 2, "the rest": 58}, "states_at_the_fermi_level_per_eV_per_atom_of_its_element": {"Mn 3d": 0.096, "Pd 4d": 0.051, "Ag 4d": 0.038}}, "ground_state": {"method": "r²SCAN", "program": "our DFT code", "energy_above_hull_meV_per_atom": 5, "magnetic_order": "antiferromagnetic"}, "notes_on_the_results": {"notes": ["Within 1.5 eV of the Fermi level the density of states, per eV and atom and averaged over about 0.1 eV, is highest (1.51) at the upper end of that range. Within 1.5 eV of the Fermi level it is lowest (0.14) at +0.20 eV.", "The rest of the states lies in shells that aren't named, such as most elements' outer s, or in no orbital, as between the atoms. At the Fermi level it is so large that the named shells are a poor description. Most metals' empty p shells aren't projected on, so their neighbours' counts and shares take in part of that weight.", "The remaining notes are on the crystal's structure and ground state.", "The crystal's relaxation began in space group P4/mmm with 10 atoms in the primitive cell, and didn't keep that symmetry.", "Against the structure on which the magnetic orders were first compared, the lowest one's relaxation strains the crystal by up to 12.7%."]}, "run_times": {"this_property": ["Our DFT code, r²SCAN single point with density of states (20 atoms, 490 k-points, 2,592-point k-mesh for the density of states, spin-polarised): 4.3 min on 16 vCPUs (AMD EPYC)."]}}